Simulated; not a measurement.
{"formula": "In4GaSn5", "space_group": "Cmmm", "property": "optical response and colour of a metal", "method": {"name": "r²SCAN", "program": "dft", "known_error": "In our tests on 21 metals, its reflectance near 633 nm missed the measured one by 4 percentage points in the median, but by 19 to 28 in copper, TiN and AuAl₂, and in an earlier test by 38 in VN."}, "notes": ["The spectrum is that of independent particles, without local fields or spin–orbit coupling. The free electrons' damping isn't calculated, but taken as 0.1 eV. The transitions between bands are smeared by 0.1 eV, and their lifetimes, which would smooth peaks and dips, are left out.", "A reflectance is a flat surface's at normal incidence, and the colour is that of its mirror reflection in daylight. They and ε are means over polarisations. The film is free-standing and has that mean ε, and the sunlight is AM1.5G. The sphere is far smaller than the wavelength, and a value for a range is a mean over photon energy. The dip is the lowest clear local minimum from 390 to 750 nm, and its place is only rough.", "The lowest plasmon is taken as the first energy at which ε₁ rises through zero with an ε₂ under 2, or under 5 if that zero is sharp. The strongest peak of energy loss can lie far higher. Over 8 eV ε₁ often grazes zero, so the plasmon can be many eV wide, and another zero could have counted. Its energy hasn't been tested against measurement.", "The remaining notes are on the crystal's structure and ground state.", "r²SCAN puts grey tin, the reference for Sn, about 0.1 eV per atom too far below white tin, the metal (against the real difference in Mehl et al., arXiv:2010.07168). So a metal's formation energy can be about 0.1 eV too high for each Sn atom, as our fit to measured intermetallics also finds, with a wide scatter. That changes its energy above the hull only where elemental Sn is a competing phase."], "values": {"unscreened_plasma_energy_of_free_electrons_eV": 9.04, "least_unscreened_plasma_energy_over_polarisations_eV": 7.91, "polarisation_of_plasmon_and_onset": "along a", "lowest_plasmon_eV": 12.3, "interband_onset_eV": null, "reflectance_percent": {"450 nm": 87, "550 nm": 86, "633 nm": 85, "650 nm": 85}, "permittivity_at_633_nm": {"ε1": -40, "ε2": 25}, "dip_in_reflectance": {"wavelength_nm": 670, "reflectance_percent": 85}, "interband_ε2": {"0.5 eV": 142, "0.75 eV": 77, "1 eV": 53, "1.25 eV": 39, "1.5 eV": 32, "2 eV": 23, "3 eV": 6.9, "5 eV": 1.3}, "plasmonic_quality_−ε1/ε2_at_633_nm": 1.6, "colour_CIELAB": {"L*": 94, "a*": 0, "b*": -1, "C*": 1}, "sunlight_absorbed_by_an_opaque_piece_percent": 12, "daylight_through_a_10_nm_film_percent": 11, "width_of_hyperbolic_range_eV": 0.0, "absorption_of_a_small_sphere_in_water_um2_per_um3": {"400 to 700 nm": 4.2, "700 to 1350 nm": 1.2}, "mean_interband_ε2_from_800_to_2500_nm": 61}, "structure": {"cell": {"a": 4.835, "b": 4.939, "c": 21.788}, "sites": [["In", "4k", 0, 0, 0.1918], ["In", "4k", 0, 0, 0.3968], ["Ga", "2a", 0, 0, 0], ["Sn", "2c", 0.5, 0, 0.5], ["Sn", "4l", 0, 0.5, 0.0855], ["Sn", "4l", 0, 0.5, 0.2945]], "relaxed_in": "r²SCAN", "starting_structure": "a calculated one from the Alexandria database"}, "ground_state": {"method": "r²SCAN", "program": "dft", "energy_above_hull_meV_per_atom": 135, "magnetic_order": "none"}, "notes_on_the_results": {"notes": ["The free electrons' plasma energy is 9.04 eV (9.6 along a, 9.5 along b and 7.9 along c). The plasmon is given for light polarised along a, where the crystal conducts best. With the transitions between bands, the lowest plasmon lies at 12.30 eV, where that polarisation's ε₁ rises through zero and ε₂, with the free electrons' part, is 0.13.", "For light polarised along a, the ε₂ of the transitions between bands is already over 1 at 0.3 eV, the lowest energy that is looked at, so no onset is given. A clear window, in which it stays under 1 just above the plasmon, is looked for only where the plasmon lies under 5 eV.", "At 633 nm, depending on the polarisation, it reflects 88% along a, 87% along b and 81% along c, a contrast of 7 points.", "The absorption of a small sphere of it in water has no strong, clear peak between 0.5 and 5 eV, but rises to 51 μm² per μm³ by 5 eV. The sphere's plasmon needs ε₁ near −3.5 and a small ε₂."]}, "run_times": {"this_property": ["r²SCAN single point with independent-particle optics (10 atoms, 242 k-points, 146 bands, k·p interpolation between the k-points): 4.3 min on 4 vCPUs (AMD EPYC)."]}}